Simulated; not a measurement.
{"formula": "BaFeNiAs2", "space_group": "I-4m2", "property": "electric field gradients and quadrupole couplings", "method": {"name": "r²SCAN", "program": "our DFT code", "known_error": "In our tests on 74 crystals, none a known magnet or with a U, 83 quadrupole couplings lay typically 10% from the measured ones, but small ones can be far off, and in four salts with nearly degenerate d orbitals Fe's Mössbauer splittings were mostly 1.6 to 3 times too large."}, "notes": ["The gradients are for atoms at rest. Vzz is the tensor's principal value of largest size. A coupling is the size of eQVzz/h, for the isotope's tabulated quadrupole moment Q (Stone, IAEA, INDC(NDS)-0833, 2021).", "The gradient at Ni is less sure than the known error says. In our repeats of gradients over 0.3 × 10²¹ V/m² that passed our other checks, our DFT code's and VASP's sizes differed by over a quarter at 17 of 48 sites of Ni and 12 of 44 of Ir, against 4% of all others.", "The gradients are those of the magnetic state, whose order, uneven filling of the orbitals or slight distortion can give a site a gradient or an asymmetry that the structure's symmetry forbids. Where it makes a site's atoms differ, the largest is given. An NQR line leaves out the hyperfine field of that order, which would split it.", "The remaining notes are on the crystal's structure and ground state.", "r²SCAN can give a metal moments that are too large, or that the real one lacks, and can choose the wrong order."], "caution": "Some of these results are doubtful; see the notes after them.", "values": {"sites": {"Ba": {"Vzz_1e21_V_per_m2": -5.76, "asymmetry": 0.0, "isotope": "137Ba", "quadrupole_coupling_size_MHz": 32.9, "highest_NQR_line_MHz": 16.4}, "Fe": {"Vzz_1e21_V_per_m2": 1.85, "asymmetry": 0.07}, "Ni": {"Vzz_1e21_V_per_m2": -0.85, "asymmetry": 0.09, "isotope": "61Ni", "quadrupole_coupling_size_MHz": 3.31, "highest_NQR_line_MHz": 1.66}, "As": {"Vzz_1e21_V_per_m2": -3.2, "asymmetry": 0.2, "Vzz_axis": "at right angles to c", "isotope": "75As", "quadrupole_coupling_size_MHz": 24.0, "highest_NQR_line_MHz": 12.1}}}, "structure": {"cell": {"a": 4.053, "c": 12.54}, "sites": [["Ba", "2a", 0, 0, 0], ["Fe", "2c", 0, 0.5, 0.25], ["Ni", "2d", 0, 0.5, 0.75], ["As", "4e", 0, 0, 0.3486]], "relaxed_in": "r²SCAN", "starting_structure": "a calculated one from the Open Quantum Materials Database"}, "ground_state": {"method": "r²SCAN", "program": "our DFT code", "energy_above_hull_meV_per_atom": 0, "magnetic_order": "antiferromagnetic"}, "notes_on_the_results": {"notes": ["By Löwdin's projections, As's p orbital along the axis of Vzz holds 1.33 electrons, and the two across it 1.31 each on average. These counts move charge from anions to cations, so they compare only between sites with like neighbours, and to about 0.03 electron. In our tests an imbalance of under 0.2 electron followed the gradient poorly.", "At Ba, Fe and Ni, a coarser mesh of k-points may change the gradient by up to a quarter, or by 0.04 × 10²¹ V/m² where it is small."]}, "run_times": {"this_property": ["Our DFT code, r²SCAN single point with electric field gradients, 2 runs (10 atoms, spin-polarised): 2.5 min (900 k-points) and 3.6 min (1,890 k-points) on 16 vCPUs (AMD EPYC).", "Our DFT code, r²SCAN single point (10 atoms, 480 k-points, spin-polarised): 94 s on 16 vCPUs (AMD EPYC).", "Together these used 2.0 vCPU-hours."]}}